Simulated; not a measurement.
{"formula": "BaSr17", "space_group": "C2/m", "property": "electric field gradients and quadrupole couplings", "method": {"name": "r²SCAN", "program": "dft", "known_error": "In our tests on 74 crystals, none a known magnet or with a U, 83 quadrupole couplings lay typically 10% from the measured ones, but small ones can be far off, and in four salts with nearly degenerate d orbitals Fe's Mössbauer splittings were mostly 1.6 to 3 times too large."}, "notes": ["The gradients are for atoms at rest. Vzz is the tensor's principal value of largest size. A coupling is the size of eQVzz/h, for the isotope's tabulated quadrupole moment Q (Stone, IAEA, INDC(NDS)-0833, 2021). A site's number counts its element's sites in the structure's order.", "The gradients are those of the magnetic state, whose order, uneven filling of the orbitals or slight distortion can give a site a gradient or an asymmetry that the structure's symmetry forbids. Where it makes a site's atoms differ, the largest is given. An NQR line leaves out the hyperfine field of that order, which would split it."], "caution": "Some of these results are doubtful; see the notes after them.", "values": {"sites": {"Ba": {"Vzz_1e21_V_per_m2": -4.06, "asymmetry": 0.01, "isotope": "137Ba", "quadrupole_coupling_size_MHz": 23.2, "highest_NQR_line_MHz": 11.6}, "Sr1": {"Vzz_1e21_V_per_m2": -0.31, "asymmetry": 0.1, "isotope": "87Sr", "quadrupole_coupling_size_MHz": 2.27, "highest_NQR_line_MHz": 0.377}, "Sr2": {"Vzz_1e21_V_per_m2": -2.63, "asymmetry": 0.01, "isotope": "87Sr", "quadrupole_coupling_size_MHz": 19.4, "highest_NQR_line_MHz": 3.24}, "Sr3": {"Vzz_1e21_V_per_m2": -0.29, "asymmetry": 0.03, "isotope": "87Sr", "quadrupole_coupling_size_MHz": 2.16, "highest_NQR_line_MHz": 0.36}, "Sr4": {"Vzz_1e21_V_per_m2": -0.13, "asymmetry": 0.08, "isotope": "87Sr", "quadrupole_coupling_size_MHz": 0.928, "highest_NQR_line_MHz": 0.155}, "Sr5": {"Vzz_1e21_V_per_m2": -1.37, "asymmetry": 0.06, "isotope": "87Sr", "quadrupole_coupling_size_MHz": 10.1, "highest_NQR_line_MHz": 1.69}, "Sr6": {"Vzz_1e21_V_per_m2": -0.55, "asymmetry": 0.02, "isotope": "87Sr", "quadrupole_coupling_size_MHz": 4.03, "highest_NQR_line_MHz": 0.672}, "Sr7": {"Vzz_1e21_V_per_m2": -1.43, "asymmetry": 0.02, "isotope": "87Sr", "quadrupole_coupling_size_MHz": 10.5, "highest_NQR_line_MHz": 1.75}}}, "structure": {"cell": {"a": 7.463, "b": 12.929, "c": 21.725, "beta": 96.57}, "sites": [["Ba", "2a", 0, 0, 0], ["Sr", "2d", 0, 0.5, 0.5], ["Sr", "4g", 0, 0.3333, 0], ["Sr", "4h", 0, 0.1665, 0.5], ["Sr", "4i", 0.1109, 0, 0.3333], ["Sr", "4i", 0.2807, 0, 0.8328], ["Sr", "8j", 0.1111, 0.3333, 0.334], ["Sr", "8j", 0.2231, 0.1679, 0.1672]], "relaxed_in": "r²SCAN", "starting_structure": "a guess, made by putting other elements into another crystal's structure, and relaxing or resizing it with learned potentials"}, "ground_state": {"method": "r²SCAN", "program": "dft", "energy_above_hull_meV_per_atom": 0, "magnetic_order": "antiferromagnetic"}, "notes_on_the_results": {"notes": ["At Ba, a coarser mesh of k-points changes the gradient by 9%.", "At Sr1, Sr2, Sr3, Sr4, Sr5, Sr6 and Sr7, a coarser mesh of k-points may change the gradient by up to a quarter, or by 0.04 × 10²¹ V/m² where it is small.", "The remaining notes are on the crystal's structure and ground state.", "DFT often gives a metal weak moments that the real one lacks, so this one's may not be real."]}, "run_times": {"this_property": ["r²SCAN single point with electric field gradients (36 atoms, 48 k-points, spin-polarised): 35 min on 32 vCPUs (Intel Xeon).", "r²SCAN single point with electric field gradients (36 atoms, 36 k-points, spin-polarised): 54 min on 16 vCPUs (AMD EPYC).", "Together these used 33 vCPU-hours."]}}